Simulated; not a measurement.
{"series": "Planar faults in fcc Ag", "what_changes": "the fault or slip", "about": "These values are gathered from the members' own records, and the series may have further members that aren't given here. A pair of members is compared in the methods that have both. The methods disagree on it if two put it in opposite orders, each by more than any stated margin, and it's otherwise too close to tell if one is within that margin. Signs are counted likewise. A percentage is null where the mean size is within the margin. Agreement between methods doesn't show that they're right.", "quantities": [{"quantity": "the fault's energy, in mJ/m²", "methods_and_checks": ["r²SCAN relaxed a member in the DFT code, with plane waves and PAW, and any other functional is a single point on that structure, scaled to its own volume but for HSE06 and TASK. Against measured intrinsic faults in eight fcc metals, three of them from compilations, the median error was 7% (11 mJ/m²) in r²SCAN, 9% in PBEsol and 21% in RPBE. Other stackings weren't checked, nor any hcp metal but Co."], "members": [{"member": "coherent twin boundary on (1 1 1)", "r2SCAN": 9.2, "PBEsol": 12.5, "RPBE": 6.3, "LDA": 14.4}, {"member": "extrinsic stacking fault on (1 1 1)", "r2SCAN": 18.9, "PBEsol": 25.7, "RPBE": 13.1, "LDA": 29.7}, {"member": "inclusion of four hexagonally stacked layers on (1 1 1)", "r2SCAN": 37.4, "PBEsol": 51.2, "RPBE": 25.5, "LDA": 59.6}, {"member": "intrinsic stacking fault on (1 1 1)", "r2SCAN": 18.7, "PBEsol": 25.1, "RPBE": 12.7, "LDA": 28.9}, {"member": "twin lamella three spacings thick on (1 1 1)", "r2SCAN": 19.8, "PBEsol": 25.8, "RPBE": 13.5, "LDA": 29.1}], "agreement": {"margin": 2.0, "all methods": {"on_each_member's_sign": {"agree": 5, "disagree": 0}, "on_each_pair's_order": {"agree": 7, "disagree": 0, "too_close_to_tell": 3}}, "PBEsol against r2SCAN": {"on_each_member's_sign": {"agree": 5, "disagree": 0}, "on_each_pair's_order": {"agree": 7, "disagree": 0, "too_close_to_tell": 3}, "mean_difference": 7.26, "mean_absolute_difference_as_percent_of_the_mean_size": 34.9, "mean_absolute_difference_in_changes_between_members_as_percent_of_their_mean_size": 37.9}, "RPBE against r2SCAN": {"on_each_member's_sign": {"agree": 5, "disagree": 0}, "on_each_pair's_order": {"agree": 7, "disagree": 0, "too_close_to_tell": 3}, "mean_difference": -6.58, "mean_absolute_difference_as_percent_of_the_mean_size": 31.6, "mean_absolute_difference_in_changes_between_members_as_percent_of_their_mean_size": 32.2}, "LDA against r2SCAN": {"on_each_member's_sign": {"agree": 5, "disagree": 0}, "on_each_pair's_order": {"agree": 7, "disagree": 0, "too_close_to_tell": 3}, "mean_difference": 11.5, "mean_absolute_difference_as_percent_of_the_mean_size": 55.5, "mean_absolute_difference_in_changes_between_members_as_percent_of_their_mean_size": 61.7}}}]}